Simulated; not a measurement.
{"formula": "Bi3InO6", "space_group": "R-3", "property": "point defect", "of": {"defect": "interstitial H"}, "method": {"name": "r²SCAN supercell at one k-point, searched from several starting structures in PBEsol, corrected for its size, and set against HSE06's band edges", "program": "VASP 6.6.1, with our DFT code for the band edges and the permittivity, and pydefect 0.10.1 for the correction", "known_error": "Hydrogen's levels were 0.07 eV from measured ones on average in eight semiconductors, though in wide gaps it came out deep where a shallow state is also seen; formation energies were 0.5 eV off for Schottky and Frenkel pairs, nearly all in halides, and a like calculation of neutral oxygen vacancies was 0.8 eV off."}, "notes": ["Charges from +1 to −1 were calculated, in a supercell of 60 atoms whose images lie 10.3 Å apart. There, at one mean-value k-point, away from Γ, VASP relaxed twelve defect structures with PBEsol, and then, with r²SCAN, the best at each charge that the defect held. A relaxation stops, often at its first step in the second functional, once it is predicted to gain under 4 meV more in the first or 8 meV in the second, and that gain is counted. One that runs out of steps may have up to 50 meV left. The size correction (after Kumagai and Oba) uses a static permittivity of 15 to 28 by axis.", "Only its likeliest places were calculated, so a lower one may have been missed. Only the nearest neighbours are listed, so longer bonds may be left out. In such a compound of Bi, HSE06's gap may be too wide as well as too narrow, and the levels' depths err with it. The edges' error also passes into the formation energies of charged states, and of those with a shallow or localised carrier.", "The remaining notes are on the crystal's structure and ground state.", "With spin–orbit coupling a gap in r²SCAN is usually too narrow, so it needn't be nearer the real one than the gap without."], "values": {"host_band_gap_eV": 3.38, "stable_charges": [1, -1], "transition_levels": [{"charges": "+1/-1", "above_valence_band_eV": 2.52, "below_conduction_band_eV": 0.87}], "formation_energy_with_fermi_level_at_valence_band_top_eV": {"+1": -1.24, "-1": 3.79}, "formation_energy_with_fermi_level_in_mid_gap_eV": 0.45, "growth_for_these_energies": {"favours_the_defect": "most", "chemical_potentials_from_elements_at_0_K_eV": {"H": -0.71}, "in_equilibrium_with": ["H₂ gas at 1000 K and 1 bar"]}}, "structure": {"cell": {"a": 10.327, "c": 10.749}, "sites": [["Bi", "18f", 0.05, 0.2571, 0.2031], ["In", "3a", 0, 0, 0], ["In", "3b", 0, 0, 0.5], ["O", "18f", 0.0202, 0.1725, 0.8715], ["O", "18f", 0.0562, 0.2017, 0.3936]], "relaxed_in": "r²SCAN", "starting_structure": "a calculated one from the Alexandria database"}, "ground_state": {"method": "r²SCAN", "program": "our DFT code", "energy_above_hull_meV_per_atom": 59, "magnetic_order": "none"}, "notes_on_the_results": {"notes": ["Aligned by the mean electrostatic potential, HSE06's valence-band top lies 0.45 eV below r²SCAN's, and its conduction-band bottom 0.21 eV above r²SCAN's, whose gap is 2.72 eV with the supercell's settings. These values leave out spin–orbit coupling, which narrows the ground state's gap by 0.23 eV. Unless it is said below, a deep level stays put while those edges move, so its depth changes by that edge's shift.", "The level (+1/−1) takes more than one electron at once (negative U), and there the charge 0 lies 0.35 eV higher with its electron self-trapped (and its self-interaction taken out).", "At a charge of +1, it has 1 O at 0.99 Å. At a charge of −1, it has 1 Bi at 1.92 Å.", "The following capture's numbers are only for information, and aren't settled, since one of its two states is never stable. At a charge of 0 the defect can capture a hole from the valence-band top, which frees 2.87 eV. The atoms then move, by 7.1 amu^½ Å in mass-weighted distance, and give 1.30 eV to phonons, so the emission peaks at 1.57 eV. Of that relaxation, 0.29 eV is the correction for the cell's size, mostly for the ions' polarisation beyond it. The motion and its forces are only those within the cell. By the forces that set off that motion, the phonons' mean energy is 32 meV, and so the Huang–Rhys factor is 40. That makes the band 0.48 eV wide at half its height in the cold, and 0.65 eV at 300 K. The two states' parabolas cross 0.47 eV up, which is the classical barrier to capture without light. Any error in HSE06's gap passes into these energies. This capture is at the level (+1/0), 2.87 eV above the valence-band top and 0.52 eV below the conduction-band bottom. That isn't among the levels above, since the state at a charge of 0 misses being stable by 0.35 eV where it comes nearest. In that state the electron traps itself. 53% of its orbital is on one Bi. The Bi's 6 bonds to O, of 2.21 to 2.66 Å, change by between −0.21 and +0.62 Å. The Bi moves 0.45 Å relative to those neighbours.", "With the Fermi level at the valence-band top, the formation energy is 1.63 eV at a charge of 0. By these runs that charge is never stable.", "H₂ is taken as no richer than at 1000 K and 1 bar, and all else is at 0 K. Steam and hydrogen's other gaseous compounds are counted only as solids at 0 K, so in a crystal that hydrogen reduces easily the true formation energy is higher. With the Fermi level less than 1.24 eV above the valence-band top its energy is below zero, so it would form until it had pushed the Fermi level back.", "The remaining notes are on the crystal's structure and ground state.", "Without spin–orbit coupling, a wide gap in r²SCAN of an oxide of Bi is typically within about 10% of the measured edge of absorption."]}, "run_times": {"this_property": ["Our DFT code, r²SCAN single point (20 atoms, 54 k-points): 14 s on 4 vCPUs (Intel Xeon Platinum 8488C).", "Our DFT code, HSE06 single point with band energies (20 atoms, 54 k-points, bands at 3 k-points): 2.9 min on 16 vCPUs (AMD EPYC).", "Our DFT code, r²SCAN single point with band energies (20 atoms, 81 k-points, bands at 4 k-points): 11 s on 4 vCPUs (Intel Xeon 6975P-C).", "Our DFT code, r²SCAN DFPT Γ-point phonons, permittivity and Born charges with their ground state (20 atoms, 54 k-points, further k-points of its own for the field's response): 74 s on 16 vCPUs (AMD EPYC).", "pydefect, finite-size charge corrections, 16 runs: 2 to 3 s each on 4 vCPUs (Intel Xeon), summing to 36 s.", "Its runs, timed or not, include those on the perfect crystal, and any on an element, but not those behind its hull of competing phases."]}}